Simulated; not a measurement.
{"formula": "CuAuSn2Se4", "space_group": "Fmm2", "property": "band gap", "method": {"name": "HSE06, without phonons or spin–orbit coupling, but for the values that name the coupling", "program": "dft", "known_error": "In our tests HSE06 closed several narrow gaps, of up to 0.3 eV, and an optical one of 0.75 eV. A zero can also be false where the real crystal has a lower symmetry."}, "notes": ["The calculation keeps the crystal's symmetry, so it could miss a gap that needs orbitals or charges to order, or atoms to pair."], "caution": "The crystal's structure or ground state is in some doubt; see the notes after the results.", "structure": {"cell": {"a": 8.406, "b": 10.779, "c": 8.645}, "sites": [["Cu", "4a", 0, 0, 0], ["Au", "4a", 0, 0, 0.3273], ["Sn", "8b", 0.25, 0.25, 0.2187], ["Se", "8c", 0, 0.2227, 0.0198], ["Se", "8d", 0.2132, 0, 0.7948]], "relaxed_in": "r²SCAN+rVV10", "starting_structure": "a calculated one from the Alexandria database"}, "values": {"band_gap_eV": 0.0, "band_gap_with_spin_orbit_eV": 0.0}, "ground_state": {"method": "r²SCAN+rVV10", "program": "dft", "energy_above_hull_meV_per_atom": 136, "band_gap_eV": 0.0, "band_gap_with_spin_orbit_eV": 0.0, "magnetic_order": "none"}, "notes_on_the_results": {"notes": ["When HSE06 is made self-consistent with spin–orbit coupling, there is still no gap.", "The remaining notes are on the crystal's structure and ground state.", "The crystal's relaxation moved far from the starting structure."]}, "run_times": {"this_property": ["HSE06 single point with band energies (8 atoms, 75 k-points, bands at 10 k-points): 32 s on 16 vCPUs (AMD EPYC).", "HSE06 single point (8 atoms, 75 k-points): 19 s on 16 vCPUs (AMD EPYC).", "r²SCAN+SOC single point with band energies (8 atoms, 128 k-points, with a search for the band edges over many further k-points): 22 s on 16 vCPUs (AMD EPYC).", "HSE06+SOC single point with band energies (8 atoms, 75 k-points, bands at 4 k-points): 3.0 min on 32 vCPUs (AMD EPYC).", "r²SCAN single point, 2 runs (8 atoms): 9 s (4×4×4 k-mesh) and 30 s (432 k-points) on 4 vCPUs (AMD EPYC).", "r²SCAN single point with band energies (8 atoms, 245 k-points, bands at 183 k-points): 17 s on 16 vCPUs (AMD EPYC).", "Together these used 2.0 vCPU-hours."]}}